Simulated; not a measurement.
{"formula": "WPt4", "space_group": "I4/m", "property": "relaxed structure and formation energy", "method": {"name": "r²SCAN", "program": "our DFT code", "known_error": "On alloys and other crystals with few anions or none in our tests, it missed measured formation enthalpies by 0.05 eV per atom and volumes by 1.5% on average. Its competing phases and elements may have used any of our builds. Put on one zero, their energies agreed within 0.13 meV per atom in nine of ten, but about one magnetic run in fifty ended in another state."}, "notes": ["A learned potential took the relaxation's first steps, and DFT finished it. No distortion of lower symmetry was looked for, except any that an order of spins or orbitals brings, so the crystal may be unstable against one.", "The values with spin–orbit coupling rest on a further run, with no atom moved. All the others leave it out. In our tests on six compounds, our DFT code and VASP differed by 0.01 eV per atom on average in the coupling's effect on the formation energy.", "The hull is built from a list of measured and predicted phases of these elements, in the same method. Most of those were relaxed by a learned potential and then loosely by DFT, which in a few left the potential's cell as it was.", "In our tests the cohesive energies of 22 transition metals missed by 0.4 eV per atom on average, and a compound carries its elements' errors in proportion.", "The states at the Fermi level are averaged over about 0.1 eV.", "The formation energy is relative to bcc W and fcc Pt.", "Our list of phases has no other structure of this formula, so none was compared."], "values": {"formation_energy_eV_per_atom": -0.276, "energy_above_hull_meV_per_atom": 0, "cohesive_energy_eV_per_atom": 6.41, "band_gap_eV": 0.0, "states_at_fermi_level_per_eV_per_atom": 0.82, "unenhanced_sommerfeld_coefficient_mJ_per_K2_per_mol_of_atoms": 1.92, "density_g_per_cm3": 21.04, "volume_Å3_per_atom": 15.22, "magnetic_order": "none", "formation_energy_with_spin_orbit_eV_per_atom": -0.254, "band_gap_with_spin_orbit_eV": 0.0, "states_at_fermi_level_with_spin_orbit_per_eV_per_atom": 0.8, "dimensions_of_bonding": 3, "is_polar": false, "nearest_neighbours_Å": {"Pt–Pt": 2.74, "W–Pt": 2.75}, "neighbours": {"W": "12 Pt (8 at 2.75 and 4 at 2.79 Å) [cuboctahedron]", "Pt": "9 Pt at 2.74 to 2.88 Å and 3 W (2 at 2.75 and 1 at 2.79 Å) [cuboctahedron]"}, "shortest_distances_of_other_pairs_Å": {"W–W": 3.9}, "lowest_mixture_of_other_formulas": [{"formula": "WPt8", "space_group": "I4/mmm", "share_of_atoms": 0.6, "formation_energy_eV_per_atom": -0.208, "structure_is_from": "OQMD"}, {"formula": "WPt2", "space_group": "Immm", "share_of_atoms": 0.4, "formation_energy_eV_per_atom": -0.348, "structure_is_from": "the Materials Project"}], "energy_above_that_mixture_meV_per_atom": -12}, "structure": {"cell": {"a": 6.247, "c": 3.9}, "sites": [["W", "2a", 0, 0, 0], ["Pt", "8h", 0.206, 0.3971, 0]], "relaxed_in": "r²SCAN", "before_relaxation": {"source": "a calculated one from the Open Quantum Materials Database", "space_group": "I4/m", "cell": {"a": 6.28, "c": 3.923}, "sites": [["W", "2a", 0, 0, 0], ["Pt", "8h", 0.206, 0.3973, 0]]}}, "notes_on_the_results": {"notes": ["The relaxed crystal is itself among the listed phases, one built by analogy with a form of WNi₄.", "No lower state came from starting with parallel or opposed spins."]}, "run_times": {"relaxation_and_ground_state": ["The learned potential PET-MAD, first guess at the structure, which DFT may not use (5 atoms): 13 s on 4 vCPUs (AMD EPYC).", "Our DFT code, r²SCAN single point, 10 runs: from 5 s (5 atoms, 384 k-points, light settings) to 16 s (10 atoms, 192 k-points, spin-polarised, light settings) on 4 vCPUs (AMD EPYC), summing to 98 s.", "Our DFT code, r²SCAN single point (10 atoms, 192 k-points, spin-polarised, light settings): 14 s on 16 vCPUs (AMD EPYC).", "Our DFT code, r²SCAN relaxation (5 atoms, 500 k-points, 4 steps): 10 s on 4 vCPUs (AMD EPYC).", "Our DFT code, r²SCAN single point with band energies (5 atoms, 640 k-points, bands at 411 k-points): 22 s on 4 vCPUs (AMD EPYC).", "Our DFT code, r²SCAN single point with density of states (5 atoms, 360 k-points, 2,880-point k-mesh for the density of states): 18 s on 4 vCPUs (AMD EPYC).", "Our DFT code, r²SCAN+SOC single point with density of states (5 atoms, 360 k-points, 2,880-point k-mesh for the density of states): 22 s on 16 vCPUs (AMD EPYC).", "Together these used 20 vCPU-minutes."]}}